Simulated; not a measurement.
{"formula": "C4H2O3", "space_group": "P2_12_12_1", "property": "Bader charges", "method": {"name": "r²SCAN+rVV10, with Bader's analysis of the density", "program": "our DFT code", "known_error": "In our tests on over 100 crystals, our DFT code's and VASP's mean charges of an element differed by 0.01 e in the median, and by about 0.3 e at most, in perchlorates, where our DFT code's match a calculation with all the electrons."}, "notes": ["Sites are numbered by element in the order of the structure's list, and are given only where an element's atoms differ by 0.05 e or more.", "A Bader charge is not an oxidation state: in a salt it's usually smaller, and in an alloy it also counts how the atoms share the space.", "Our own script averages the atoms' charges, and gives any maximum of the density on a bond between two like atoms of a non-metal or metalloid to those atoms.", "The remaining notes are on the crystal's structure and ground state.", "In a crystal of molecules, the gap in r²SCAN+rVV10 was typically 35 to 45% narrower than by G₀W₀ in our tests."], "values": {"mean_charges_e": {"C": 0.8, "H": 0.16, "O": -1.17}, "charges_of_unlike_sites_e": {"C1": 1.59, "C2": 0.0, "C3": 1.59, "C4": 0.0, "O1": -1.12, "O2": -1.2, "O3": -1.2}, "mean_basin_volumes_Å3": {"C": 8.5, "H": 5.6, "O": 17.2}}, "structure": {"cell": {"a": 5.231, "b": 6.824, "c": 10.91}, "sites": [["C", "4a", 0.0572, 0.0499, 0.4762], ["C", "4a", 0.1223, 0.9403, 0.8359], ["C", "4a", 0.1619, 0.1821, 0.2952], ["C", "4a", 0.1842, 0.0191, 0.9436], ["H", "4a", 0.049, 0.4563, 0.7179], ["H", "4a", 0.0761, 0.1161, 1.0019], ["O", "4a", 0.027, 0.6755, 0.1154], ["O", "4a", 0.0752, 0.5141, 0.937], ["O", "4a", 0.1331, 0.2759, 0.2034]], "relaxed_in": "r²SCAN+rVV10", "starting_structure": "a measured one from the Crystallography Open Database"}, "ground_state": {"method": "r²SCAN+rVV10", "program": "our DFT code", "energy_above_hull_meV_per_atom": 284, "magnetic_order": "none"}, "notes_on_the_results": {"notes": ["The remaining notes are on the crystal's structure and ground state.", "Its volume ends 6% smaller than in the measured structure from which it began. The calculation leaves out thermal and zero-point expansion."]}, "run_times": {"this_property": ["Our DFT code, r²SCAN+rVV10 single point with Bader charges (36 atoms, 108 k-points): 27 s on 16 vCPUs (AMD EPYC)."]}}